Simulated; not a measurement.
{"formula": "Ca2Ni3IrSn4", "space_group": "P-4m2", "property": "plasma frequency and Fermi velocity", "method": {"name": "r²SCAN", "program": "The DFT code and BoltzTraP2 26.3.1", "known_error": "In our tests on 28 metals, its plasma frequencies missed the measured ones by 13% in the median and were mostly too high, most of all in the magnets Fe and FeSn, at 1.7 and 2.6 times the measured."}, "notes": ["BoltzTraP2 interpolated the bands from 2360 irreducible k-points. The sums over the Fermi surface are at 300 K, without spin–orbit coupling. The plasma frequency is Drude's, unscreened. All electrons are taken to have one mean free path λ, which isn't calculated. Correlations that make electrons heavier are left out.", "These are the figures of the magnetic order that is given, and can change much with that order."], "caution": "The crystal's structure or ground state is in some doubt; see the notes after the results.", "structure": {"cell": {"a": 4.34, "c": 10.625}, "sites": [["Ca", "2g", 0, 0.5, 0.2465], ["Ni", "1a", 0, 0, 0], ["Ni", "2g", 0, 0.5, 0.6296], ["Ir", "1b", 0.5, 0.5, 0], ["Sn", "1c", 0.5, 0.5, 0.5], ["Sn", "1d", 0, 0, 0.5], ["Sn", "2g", 0, 0.5, 0.8651]], "relaxed_in": "r²SCAN", "starting_structure": "a calculated one from the Alexandria database"}, "values": {"plasma_frequency_eV": 3.81, "rms_fermi_velocity_1e5_m_per_s": 5.09, "resistivity_times_mean_free_path_1e-16_ohm_m2": 18.1, "lowest_plasma_frequency_eV": 3.03, "highest_plasma_frequency_eV": 4.15, "resistivity_times_mean_free_path_along_best_axis_1e-16_ohm_m2": 14.9, "resistivity_times_mean_free_path_along_worst_axis_1e-16_ohm_m2": 32.3}, "ground_state": {"method": "r²SCAN", "program": "dft", "energy_above_hull_meV_per_atom": 47, "magnetic_order": "antiferromagnetic", "kind_of_order_is_decided_in_this_method": false}, "notes_on_the_results": {"notes": ["The plasma frequency is 4.15 eV in the ab plane and 3.03 along c, with a root mean square of 3.81. On their own k-mesh, these sums have 0.43 states per eV and atom at the Fermi level.", "The resistivity times λ is 14.9 × 10⁻¹⁶ Ω m² in the ab plane and 32.3 along c, with a harmonic mean of 18.1.", "The remaining notes are on the crystal's structure and ground state.", "The magnetic order is undecided, since the lowest states are too close to rank with confidence. DFT often gives a metal weak moments that the real one lacks, so this one's may not be real."]}, "run_times": {"this_property": ["r²SCAN single point with band energies, 19 runs (20 atoms, 243 k-points, spin-polarised): from 62 s (bands at 30 k-points) to 5.1 min (bands at 320 k-points) on 16 vCPUs (AMD EPYC), summing to 74 min.", "BoltzTraP2, band interpolation and Boltzmann transport, 6 runs (20 atoms): from 3 s (20 bands, 30 irreducible k-points) to 58 s (22 bands, 2,360 irreducible k-points) on 4 vCPUs (AMD EPYC), summing to 88 s.", "Together these used 20 vCPU-hours."]}}